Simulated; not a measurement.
{"formula": "CuAsP", "space_group": "P2_1/c", "property": "electronic permittivity and Born charges", "method": {"name": "HSE06 perturbation theory, with the ions held, on the structure from r²SCAN", "program": "dft", "known_error": "In our tests of HSE06 on 19 crystals without moments, the electronic permittivity was typically 2% from the measured one, and at worst 35% too low."}, "notes": ["The indices and the reflectance, at normal incidence, hold well below the gap and above the vibrations, and the polarisability is by Clausius and Mossotti's relation. A single permittivity is a mean over directions, and the single index and the reflectance follow from the mean electronic permittivity. The principal indices are listed lowest first, and the birefringence is their spread.", "Tensors have x along a and y in the plane of a and b, and a Born tensor is that of the atom at its site's listed position, with a row for each direction of the field.", "The structure's stability wasn't tested in HSE06."], "caution": "Some of these results are doubtful; see the notes after them.", "structure": {"cell": {"a": 5.929, "b": 4.973, "c": 7.771, "beta": 111.3}, "sites": [["Cu", "4e", 0.1603, 0.0477, 0.4378], ["As", "4e", 0.2349, 0.7148, 0.7024], ["P", "4e", 0.4106, 0.1173, 0.0777]], "relaxed_in": "r²SCAN", "starting_structure": "a calculated one, made by putting other elements into a structure from the Materials Project or the Crystallography Open Database and relaxing it with the learned potential PET-OMat"}, "values": {"electronic_permittivity": 13.2, "refractive_index": 3.64, "principal_refractive_indices": [3.57, 3.654, 3.681], "birefringence": 0.111, "reflectance_below_the_gap": 0.323, "electronic_polarisability_Å3_per_formula_unit": 10.2, "electronic_permittivity_tensor": [[13.3, 0, 0.4], [0, 13.3, 0], [0.4, 0, 13.0]], "born_charges_e": [{"site": "Cu", "mean": 0.35, "tensor": [[0.39, -0.31, -0.07], [-0.41, 0.24, -0.27], [-0.04, -0.3, 0.42]]}, {"site": "As", "mean": -0.48, "tensor": [[-0.23, -0.23, 0.31], [-0.18, -0.68, 0.21], [0.43, 0.21, -0.54]]}, {"site": "P", "mean": 0.13, "tensor": [[-0.16, -0.01, -0.24], [0.21, 0.44, -0.18], [-0.38, -0.31, 0.11]]}]}, "ground_state": {"method": "r²SCAN", "program": "dft", "energy_above_hull_meV_per_atom": 23, "magnetic_order": "none"}, "notes_on_the_results": {"notes": ["Those differ slightly, which adds to the error of any difference between the runs, and can by itself fail a check.", "The field's first k-mesh was too coarse, so HSE06's response is from a finer one.", "Where the gap without exact exchange is narrow or closed, as it is here, HSE06's electronic permittivity can be far off.", "The remaining notes are on the crystal's structure and ground state.", "At its size, the gap in r²SCAN is typically 20 to 40% too narrow, by our tests, and can be under half the real one."]}, "run_times": {"this_property": ["HSE06 single point (12 atoms, 36 k-points): 17 s on 16 vCPUs (Intel Xeon).", "HSE06 DFPT permittivity and Born charges with their ground state (12 atoms, 36 k-points): 21 min on 16 vCPUs (Intel Xeon).", "r²SCAN DFPT permittivity and Born charges with their ground state (12 atoms, 36 k-points): 54 s on 16 vCPUs (AMD EPYC).", "r²SCAN DFPT permittivity and Born charges with their ground state (12 atoms, 120 k-points, 378-point k-mesh for the density and further k-points of its own for the field's response): 2.8 min on 16 vCPUs (Intel Xeon).", "HSE06 DFPT permittivity and Born charges with their ground state (12 atoms, 160 k-points, further k-points of its own for the field's response): 18 min on 32 vCPUs (Intel Xeon).", "Together these used 16 vCPU-hours."]}}